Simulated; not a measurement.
{"material": "amorphous Y₂O₃", "defect": "interstitial F", "method": "These results are calculated by density functional theory, in the hybrid HSE06 unless a key names another functional. The film is modelled by 6 periodic cells, with no surface, which were chosen from 12 for a low energy and a wide gap. First the learned potential PET-MAD-S 1.6 quenched them from the melt at about 600 K/ps, with springs to keep hot anions from pairing. r²SCAN then aged each by keeping whichever of over 100 local disturbances lowered it, and r²SCAN+rVV10 relaxed it to zero stress. Plain r²SCAN then relaxed its atoms once more. Each site is a random hollow of a cell. The film only relaxes about the defect, and isn't melted or annealed with it, so an impurity that was there during growth may be bonded otherwise. The search can move the defect by a bond or more, and to another place at each charge. Our plane-wave PAW DFT code relaxed each charge at fixed volume and spin, first in r²SCAN (500 eV) from distorted starts and from the neighbouring charges' structures, and then in HSE06 (450 eV) from the best of those, at the k-point (¼, ¼, ¼), with Γ too for the band edges. Spin–orbit coupling and zero-point motion are left out. Charged cells have Kumagai and Oba's correction, and vertical levels that of Gake et al., both in our own code, with the film's dielectric constants from perturbation theory in r²SCAN, at Γ in one to three of its cells.", "known_error": "In our tests, mostly on vacancies, H and main-group guests in oxides and nitrides, a site's thermodynamic level in HSE06 moved by 0.05 eV in VASP at the same structures (root mean square), by 0.2 in a cell four times as large, and by 0.2 with 60% more starts, which moved a mean of six sites by 0.1. Most hardly moved, and a few by 1 eV or more. Those starts moved HSE06's vertical levels by 0.4 eV, and formation energies in both HSE06 and r²SCAN by 0.2, apart from two sites in Si₃N₄. Where we compared them, HSE06's gaps of such cells lay from about 1.5 eV under measured ones (SiO₂ and AlN) to about 1 over (Nb₂O₅), so whether a level near an edge is in a real film's gap isn't settled.", "check_against_measurements": "In HSE06, eleven vertical levels in amorphous oxides were 0.9 eV from measured absorption, photoemission and detrapping energies (root mean square), which misses our bar of 0.6, though an absorption also has the attraction that these leave out. The error in a change was 1.2 eV, against 2.1 for predicting none. HSE06's thermodynamic levels in two silicate glasses failed against redox potentials in melts: under 80% of pairs were in order, and changes were worse than predicting none. A melt compensates each charge and these cells don't, and the errors follow the defect's charge, by about 1 eV for each unit.", "definitions": "A level is the Fermi level at which two relaxed charges are equal in energy, whatever barrier lies between them. A vertical level keeps the atoms of its first charge, and has no attraction between electron and hole. Each method's edges are its own highest filled and lowest empty levels of the same cell with nothing added. They can be tail states, and they and the film's own traps can lie on the miscoordinated atoms that a fast quench leaves. U is the level at which a charge gains an electron less that at which it loses one. It is given only at sites where every carrier is on or beside the defect, so its mean needn't be the difference of the mean levels. A carrier counts as spread if under about half of it lies in a sphere of 15 atoms' volume. So small a cell can't hold a shallow, hydrogen-like state. A state with no unpaired electron is spin-restricted. Each method has its own state of each charge, which is the lowest that it found, except that one with a spread carrier has to be 0.7 eV lower to count, and one with a carrier trapped elsewhere 0.5 eV. Charges that weren't tried can be lower, as the film itself can trap further carriers. A bond is any contact within 0.45 Å of the covalent radii's sum that no third atom bridges at over 80°. Formation energies have the Fermi level at the method's own valence edge, and exchange atoms with F₂ molecules. They leave out what the glass itself gained, where undoing the defect shows a gain. An atom's spin or share is that in its Voronoi cell.", "charges_tried": ["0", "−1"], "site": "5 of 6", "place_angstrom": [1.98, 5.5, 0.99], "the_host_cells_atoms_by_number_of_bonds_in_r2scan": {"O": {"3": 5, "4": 52, "5": 5, "6": 1}, "Y": {"5": 7, "6": 26, "7": 9}}, "structure_before_relaxing_made_from_the_r2scan_host": {"lattice_angstrom": [[11.606, -0.071, -0.115], [-0.07, 11.748, 0.019], [-0.113, 0.019, 11.492]], "positions_angstrom": {"O1": [10.02, 11.46, 0.29], "O2": [5.83, 6.68, 4.53], "O3": [5.12, 6.99, 0.14], "O4": [5.86, 2.16, 5.34], "O5": [7.75, 8.79, 0.05], "O6": [5.95, 8.96, 6.65], "O7": [10.16, 11.5, 8.87], "O8": [7.33, 9.49, 8.81], "O9": [3.07, 3.75, 8.38], "O10": [5.1, 6.6, 9.06], "O11": [9.35, 2.87, 2.49], "O12": [8.07, 8.99, 4.51], "O13": [7.64, 5.45, 11.16], "O14": [9.3, 3.18, 8.11], "O15": [1.24, 4.76, 2.59], "O16": [7.51, 0.63, 9.1], "O17": [7.93, 6.79, 2.24], "O18": [1.16, 11.25, 11.47], "O19": [6.03, 9.17, 2.44], "O20": [0.23, 3.73, 6.17], "O21": [3.71, 4.1, 11.32], "O22": [0.75, 6.33, 7.71], "O23": [4.55, 1.02, 8.85], "O24": [3.56, 6.6, 2.32], "O25": [1.36, 7.39, 4.32], "O26": [1.28, 2.33, 0.4], "O27": [5.48, 4.69, 6.63], "O28": [10.47, 6.17, 4.54], "O29": [8.05, 6.95, 6.63], "O30": [3.5, 7.1, 6.79], "O31": [1.9, 6.81, 10.3], "O32": [2.93, 2.12, 5.91], "O33": [4.46, 9.83, 8.83], "O34": [0.55, 2.98, 9.22], "O35": [1.55, 0.53, 8.9], "O36": [5.76, 4.65, 2.21], "O37": [11.71, 2.28, 3.41], "O38": [7.71, 11.38, 6.36], "O39": [3.32, 11.13, 2.91], "O40": [9.93, 2.49, 11.21], "O41": [8.01, 4.54, 4.17], "O42": [1.34, 8.44, 1.75], "O43": [7.36, 2.76, 0.34], "O44": [10.38, 8.77, 10.64], "O45": [3.64, 4.59, 4.29], "O46": [10.52, 8.72, 7.36], "O47": [6.99, 11.58, 0.38], "O48": [9.33, 1.84, 5.33], "O49": [1.23, 9.65, 5.9], "O50": [4.47, 11.13, 6.07], "O51": [4.02, 9.57, 11.51], "O52": [10.23, 5.37, 1.35], "O53": [5.89, 11.7, 3.49], "O54": [3.1, 2.28, 2.96], "O55": [11.45, 0.51, 6.31], "O56": [3.75, 8.88, 4.64], "O57": [10.14, 8.36, 1.98], "O58": [1.7, 9.36, 8.74], "O59": [6.21, 3.4, 9.33], "O60": [-1.37, 5.92, 9.82], "O61": [0.49, 11.15, 2.89], "O62": [3.98, 0.79, 0.1], "O63": [8.89, 11.62, 3.09], "Y64": [11.05, 4.48, 8.16], "Y65": [1.29, 2.04, 7.31], "Y66": [5.9, 6.76, 6.98], "Y67": [10.87, 0.44, 4.15], "Y68": [3.0, 7.7, 0.5], "Y69": [3.5, 4.34, 1.99], "Y70": [5.75, 9.66, 4.62], "Y71": [9.14, 1.1, 7.5], "Y72": [5.92, 11.11, 7.82], "Y73": [2.93, 10.94, 10.0], "Y74": [8.73, 1.19, 1.16], "Y75": [2.66, 2.59, 10.25], "Y76": [5.09, 10.95, 1.5], "Y77": [8.31, 9.07, 6.86], "Y78": [11.31, 3.44, 1.38], "Y79": [1.81, 3.44, 4.46], "Y80": [5.71, 8.55, 10.22], "Y81": [5.97, 1.46, 10.52], "Y82": [1.9, 9.57, 3.72], "Y83": [8.55, 10.51, 10.28], "Y84": [10.03, 3.69, 4.56], "Y85": [9.22, 7.06, 0.11], "Y86": [4.16, 0.9, 4.5], "Y87": [3.44, 6.72, 4.57], "Y88": [11.41, 0.99, 10.36], "Y89": [11.44, 9.84, 0.88], "Y90": [5.53, 5.09, 10.64], "Y91": [0.03, 6.72, 2.7], "Y92": [8.31, 6.74, 4.47], "Y93": [8.25, 9.46, 2.32], "Y94": [2.88, 5.96, 8.52], "Y95": [5.84, 4.29, 4.56], "Y96": [0.21, 10.6, 7.73], "Y97": [4.86, 2.85, 7.46], "Y98": [8.44, 3.7, 10.05], "Y99": [0.1, 7.53, 6.05], "Y100": [5.78, 7.0, 2.2], "Y101": [7.98, 4.49, 1.81], "Y102": [2.11, 0.73, 1.7], "Y103": [7.55, 0.89, 4.58], "Y104": [3.33, 9.3, 6.91], "Y105": [0.04, 7.68, 9.42], "F106": [1.98, 5.5, 0.99]}}, "gap_in_hse06_ev": 5.01, "gap_in_r2scan_ev": 3.98, "levels": [{"charges": "0/−1", "above_valence_edge_in_hse06_ev": 0.97, "below_conduction_edge_in_hse06_ev": 4.04, "above_valence_edge_in_r2scan_ev": 0.23, "notes_on_hse06": ["Here a carrier lies mainly on the film's atoms beyond the defect's first neighbours at charge 0, in a trap that the film has anyway or that the defect made."]}], "states_in_hse06": [{"charge": "0", "unpaired_electrons": 1, "carriers": "some trapped elsewhere in the film", "lowest_of_the_charges_tried_at_fermi_levels": "below 0.97 eV", "formation_energy_in_hse06_ev": -2.56, "formation_energy_in_r2scan_ev": -2.76, "bonds_of_the_added_F": "Y at 2.33, Y at 2.42, Y at 2.85 Å", "atoms_with_most_spin": [{"atom": "O58", "spin": 0.71, "from_the_added_atom_angstrom": 5.5, "bonds": "Y at 2.36, Y at 2.42, Y at 2.52, Y at 2.73, Y at 2.87 Å"}, {"atom": "O31", "spin": 0.17, "from_the_added_atom_angstrom": 3.0, "bonds": "Y at 2.17, Y at 2.19, Y at 2.22 Å"}, {"atom": "O49", "spin": 0.14, "from_the_added_atom_angstrom": 6.9, "bonds": "Y at 2.31, Y at 2.31, Y at 2.37, Y at 2.37 Å"}], "other_minima": [{"uncorrected_energy_over_this_in_hse06_ev": 0.25, "unpaired_electrons": 1}], "unpaired_electrons_tried_in_either_method": [1], "starts": {"HSE06": 3, "r²SCAN": 14}, "largest_force_ev_per_angstrom": 0.024, "relaxed_positions_of_atoms_that_moved_over_0.15_angstrom": {"O3": [5.0, 6.85, 0.08], "O5": [7.63, 8.86, 0.08], "O9": [3.55, 4.24, 8.87], "O10": [5.08, 6.81, 8.98], "O11": [9.59, 2.93, 2.44], "O14": [9.44, 2.98, 8.17], "O15": [0.39, 4.6, 3.34], "O16": [7.34, 0.57, 9.12], "O20": [0.28, 3.35, 6.14], "O21": [4.39, 3.57, 11.47], "O22": [0.72, 6.06, 7.66], "O23": [4.24, 1.35, 9.05], "O28": [10.4, 6.35, 4.64], "O31": [1.77, 7.12, 10.2], "O33": [4.35, 9.94, 8.86], "O34": [0.87, 2.69, 9.04], "O35": [1.49, 0.02, 8.78], "O36": [5.89, 4.65, 2.33], "O37": [12.13, 1.83, 3.2], "O40": [10.1, 2.48, 11.17], "O43": [7.56, 2.79, 0.35], "O44": [10.36, 8.57, 10.64], "O46": [10.43, 8.51, 7.38], "O52": [10.25, 5.45, 1.19], "O55": [11.33, 0.23, 6.31], "O58": [1.59, 8.68, 8.3], "O59": [6.44, 3.39, 9.23], "O60": [-1.38, 5.51, 9.65], "O61": [0.38, 10.92, 2.91], "O62": [4.09, 0.67, 0.17], "Y64": [11.24, 4.13, 8.04], "Y65": [1.36, 1.6, 7.22], "Y68": [2.91, 7.59, 0.55], "Y69": [3.78, 4.25, 1.94], "Y73": [3.02, 11.07, 10.2], "Y74": [8.89, 1.25, 1.14], "Y75": [2.84, 2.68, 10.3], "Y78": [11.48, 3.57, 1.25], "Y81": [5.96, 1.64, 10.67], "Y83": [8.37, 10.62, 10.31], "Y84": [10.16, 3.78, 4.44], "Y85": [9.06, 7.15, 0.23], "Y90": [5.51, 5.08, 10.35], "Y91": [-0.12, 6.73, 2.79], "Y94": [2.83, 6.26, 8.49], "Y96": [0.06, 10.4, 7.79], "Y97": [4.92, 2.97, 7.56], "Y98": [8.61, 3.8, 10.03], "Y102": [1.94, 0.76, 1.88], "Y105": [-0.28, 7.35, 9.35], "F106": [1.84, 4.98, 0.89]}}, {"charge": "−1", "unpaired_electrons": 0, "lowest_of_the_charges_tried_at_fermi_levels": "above 0.97 eV", "formation_energy_in_hse06_ev": -1.59, "formation_energy_in_r2scan_ev": -2.53, "correction_included_in_hse06_ev": 0.04, "bonds_of_the_added_F": "Y at 2.31, Y at 2.37, Y at 2.75 Å", "unpaired_electrons_tried_in_either_method": [0], "starts": {"HSE06": 2, "r²SCAN": 9}, "largest_force_ev_per_angstrom": 0.022, "relaxed_positions_of_atoms_that_moved_over_0.15_angstrom": {"O3": [5.0, 6.78, 0.09], "O9": [3.63, 4.1, 8.83], "O10": [5.12, 6.74, 9.0], "O11": [9.56, 2.93, 2.47], "O14": [9.51, 3.03, 8.19], "O15": [0.32, 4.61, 3.39], "O20": [0.27, 3.5, 6.15], "O21": [4.35, 3.49, 11.44], "O23": [4.55, 1.26, 8.89], "O26": [1.4, 2.26, 0.33], "O28": [10.37, 6.4, 4.63], "O34": [0.91, 2.92, 9.06], "O35": [1.54, 0.34, 8.89], "O36": [5.88, 4.64, 2.31], "O37": [12.12, 1.85, 3.15], "O40": [10.11, 2.51, 11.21], "O43": [7.56, 2.8, 0.34], "O51": [3.93, 9.39, 11.6], "O52": [10.24, 5.44, 1.2], "O55": [11.37, 0.34, 6.31], "O59": [6.53, 3.41, 9.22], "O60": [-1.37, 5.67, 9.68], "O61": [0.39, 10.94, 2.93], "O62": [4.05, 0.58, 0.02], "Y64": [11.23, 4.31, 8.07], "Y65": [1.3, 1.77, 7.23], "Y68": [2.88, 7.48, 0.56], "Y69": [3.79, 4.22, 1.91], "Y73": [2.83, 10.76, 10.14], "Y74": [8.87, 1.26, 1.15], "Y75": [2.89, 2.46, 10.23], "Y78": [11.48, 3.56, 1.29], "Y81": [6.02, 1.57, 10.62], "Y84": [10.13, 3.81, 4.47], "Y85": [9.1, 7.14, 0.19], "Y90": [5.53, 5.01, 10.39], "Y91": [-0.12, 6.72, 2.78], "Y93": [8.19, 9.61, 2.33], "Y94": [2.9, 6.11, 8.53], "Y96": [0.16, 10.47, 7.8], "Y97": [5.04, 2.96, 7.54], "Y98": [8.65, 3.83, 10.05], "Y102": [1.94, 0.76, 1.86], "Y105": [-0.07, 7.49, 9.42], "F106": [1.77, 5.03, 1.11]}}]}